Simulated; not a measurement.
{"formula": "C16H18CuN4O12", "space_group": "P-1", "property": "Bader charges", "method": {"name": "r²SCAN+rVV10, with Bader's analysis of the density", "program": "our DFT code", "known_error": "In our tests on over 100 crystals, our DFT code's and VASP's mean charges of an element differed by 0.01 e in the median, and by about 0.3 e at most, in perchlorates, where our DFT code's match a calculation with all the electrons."}, "notes": ["Sites are numbered by element in the order of the structure's list, and are given only where an element's atoms differ by 0.05 e or more.", "A Bader charge is not an oxidation state: in a salt it's usually smaller, and in an alloy it also counts how the atoms share the space.", "Our own script averages the atoms' charges, and gives any maximum of the density on a bond between two like atoms of a non-metal or metalloid to those atoms.", "The remaining notes are on the crystal's structure and ground state.", "r²SCAN binds monovalent Cu in oxides too weakly against divalent Cu and the metal, by about 0.1 eV for each Cu atom in our test against measurement. So it makes Cu₂O unstable against CuO and Cu, though the real one is stable.", "Without a U, the gap in r²SCAN+rVV10 of a compound with moments on an open d shell can be several times too narrow.", "r²SCAN+rVV10 can choose the wrong magnetic order, or give one to a crystal that really has none."], "caution": "The crystal's structure or ground state is in some doubt; see the notes after the results.", "values": {"mean_charges_e": {"N": -1.36, "H": 0.39, "Cu": 1.26, "C": 0.76, "O": -1.24}, "charges_of_unlike_sites_e": {"H1": 0.63, "H2": 0.13, "H3": 0.2, "H4": 0.52, "H5": 0.63, "H6": 0.16, "H7": 0.14, "H8": 0.56, "H9": 0.49, "C1": 1.73, "C2": 1.59, "C3": 0.04, "C4": 1.74, "C5": 0.49, "C6": -0.01, "C7": 0.49, "C8": 0.02, "O1": -1.21, "O2": -1.24, "O3": -1.26, "O4": -1.27, "O5": -1.22, "O6": -1.27}, "mean_basin_volumes_Å3": {"N": 14.0, "H": 3.4, "Cu": 9.6, "C": 7.9, "O": 16.0}}, "structure": {"cell": {"a": 6.648, "b": 6.611, "c": 10.76, "alpha": 77.11, "beta": 75.33, "gamma": 82.01}, "sites": [["N", "2i", 0.3276, 0.3559, 0.1215], ["N", "2i", 0.4271, 0.7881, 0.4619], ["H", "2i", 0.0776, 0.4108, 0.8529], ["H", "2i", 0.0892, 0.3482, 0.499], ["H", "2i", 0.1528, 0.8213, 0.6009], ["H", "2i", 0.2407, 0.3872, 0.052], ["H", "2i", 0.2925, 0.2902, 0.8776], ["H", "2i", 0.2928, 0.2362, 0.6737], ["H", "2i", 0.3278, 0.7056, 0.7865], ["H", "2i", 0.3409, 0.8393, 0.3893], ["H", "2i", 0.471, 0.2789, 0.0972], ["Cu", "1a", 0, 0, 0], ["C", "2i", 0.1085, 0.9532, 0.2307], ["C", "2i", 0.2401, 0.3967, 0.2395], ["C", "2i", 0.2567, 0.3174, 0.473], ["C", "2i", 0.2996, 0.8594, 0.1391], ["C", "2i", 0.3187, 0.7757, 0.5862], ["C", "2i", 0.3643, 0.3325, 0.3424], ["C", "2i", 0.3653, 0.2562, 0.5703], ["C", "2i", 0.4203, 0.7138, 0.6874], ["O", "2i", 0.0469, 0.9731, 0.8189], ["O", "2i", 0.0612, 0.4838, 0.2688], ["O", "2i", 0.117, 0.9526, 0.3448], ["O", "2i", 0.1488, 0.3327, 0.9208], ["O", "2i", 0.2795, 0.8639, 0.0241], ["O", "2i", 0.4536, 0.7866, 0.1851]], "relaxed_in": "r²SCAN+rVV10", "starting_structure": "a measured one from the Crystallography Open Database"}, "ground_state": {"method": "r²SCAN+rVV10", "program": "our DFT code", "energy_above_hull_meV_per_atom": 159, "magnetic_order": "ferromagnetic", "kind_of_order_is_decided_in_this_method": false}, "notes_on_the_results": {"notes": ["The remaining notes are on the crystal's structure and ground state.", "Its volume ends 7% smaller than in the measured structure from which it began. The calculation leaves out thermal and zero-point expansion.", "The magnetic order is undecided, since the lowest states are too close to rank with confidence."]}, "run_times": {"this_property": ["Our DFT code, r²SCAN+rVV10 single point with Bader charges (51 atoms, 108 k-points, spin-polarised): 51 s on 16 vCPUs (AMD EPYC)."]}}